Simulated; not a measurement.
{"material": "Pm-3m MgPd(110) on P4/mmm MnPt(110)", "family": "joints between two conductors", "design": {"substrate": "MnPt", "film": "MgPd", "fit": 1}, "method": "One abrupt interface between two stoichiometric slabs in vacuum, at 0 K, with the film strained to the substrate. Indices are on the axes of each space group's standard setting. Each crystal was relaxed beforehand in r²SCAN+rVV10 in VASP. The learned potential PET-MAD ranked its faces and endings, and with D3 chose the arrangement, and but for magnetic metals and some other magnets set the film's thinning and inner displacements and each slab's far face, which DFT holds as they are. r²SCAN+rVV10 in our DFT code (PAW, 480 eV, dipole correction) relaxed up to 6 Å on each side of the interface, and the same atoms of each slab alone, for up to three pairs of endings. The values are those of the pair with the highest work of separation less the cost of its two cuts, which is the potential's less what the bare slabs gain in DFT.", "check_against_measurements": {"summary": "The works were compared with published values for 30 pairs. The 6 pairs of solid elements, whose values rest on estimated surface energies, were 0.27 J/m² off (root mean square), but the 24 of a metal on a carbide, nitride or boride, mostly measured as liquid drops and then raised by 28% (the median by which the solid metals' calculated surface energies exceed their liquids' measured surface tensions), were 1.3 J/m² too high on average, and their differences hardly beat predicting none (1.15 against 1.26 J/m²). The work functions of 41 faces, nearly all of elements, were 0.31 eV off, and 0.11 eV too low on average. Works between other compounds, and the distance, are unchecked. About a fifth of the library was added after this comparison: most of its magnets, ordered alloys and semimetals, every crystal of over 24 atoms, and those with Pr, Nd or a noble gas.", "properties": {"work of separation": {"bar": "missed, with an error in a change of 1.18 J/m², against a bar of 0.45 and 1.44 for predicting no change", "least_change_taken_as_resolved": "1.45 J/m²"}, "contact potential": {"bar": "missed, with an error in a change of 0.41 eV, against a bar of 0.30 and 0.82 for predicting no change", "least_change_taken_as_resolved": "0.45 eV"}}}, "warnings": ["r²SCAN often makes a magnetic metal's moments too large, as it may MnPt's.", "Nothing tests how far the two crystals would react in time, or whether this interface could be grown. Other faces, endings or oxygen contents can give very different values."], "substrate": {"formula": "MnPt", "space_group": "P4/mmm", "lattice_lengths_A": [2.826, 2.826, 3.649], "face": "(110)", "cells_in_the_ending": 1, "outer_planes_before_relaxing": "MnPt, MnPt at 2.0 Å", "on_the_relaxed_bare_face": "each element's outermost atom lies at a depth of 0.0 Å for Mn and 0.2 Å for Pt", "bare_work_function_eV": 4.57}, "film": {"formula": "MgPd", "space_group": "Pm-3m", "lattice_lengths_A": [3.142, 3.142, 3.142], "face": "(110)", "cells_in_the_ending": 1, "outer_planes_before_relaxing": "MgPd, MgPd at 2.2 Å", "on_the_relaxed_bare_face": "each element's outermost atom lies at a depth of 0.0 Å for Mg and 0.3 Å for Pd", "note": "The lattice lengths are the unstrained crystal's, and the bare levels the strained film's.", "bare_work_function_eV": 4.11}, "fit": "6 cells of MgPd(110) on 6 of MnPt(110), with [1-12] along [1-10], in 87.5 Å² and 144 atoms; the film is strained by +3.8% and +0.6% in the plane and −1.8% along its normal", "values": {"work_of_separation_J_per_m2": 2.86, "shortest_distance_across_A": 2.56, "contact_potential_eV": -0.47}, "standard_errors": {}, "definitions": {"work_of_separation_J_per_m2": "The energy to part the interface into two relaxed slabs, with the film still strained.", "shortest_distance_across_A": "The shortest distance between an atom of the substrate and one of the film.", "contact_potential_eV": "The film's work function less the substrate's, on the bare faces that join."}, "search": ["the learned potential PET-MAD, with D3's dispersion, relaxed 32 placings, and has a work of separation of 3.35 J/m² for this one", "MnPt ends, before relaxing and in one cell of its face, in MnPt, MnPt at 2.0 Å", "MgPd ends, before relaxing and in one cell of its face, in MgPd, MgPd at 2.2 Å", "MnPt's (110) is (100) on the fcc-like axes that are often used for it", "the potential has no spin, and was given V in place of Mn", "in the search, magnetic MnPt kept its bulk's structure throughout"], "other_endings": [], "bonding": "shortest distance across 2.56 Å (Mg–Pt, the film's atom first); contacts within 1.17 times their covalent radii and 0.7 Å of both atoms' shortest: Mg–Pt 9.1 per nm² at 2.56–3.16 Å, Pd–Mn 8.0 per nm² at 2.57–3.16 Å, Pd–Pt 8.0 per nm² at 2.64–3.20 Å, Mg–Mn 10.3 per nm² at 2.66–3.20 Å", "magnetism": ["bulk MnPt is antiferromagnetic, with 4.0 µB on Mn, which came lowest from 6 collinear starts in VASP's r²SCAN before it was relaxed, by 72 meV for each magnetic atom; longer and non-collinear orders weren't tried, and the real crystal's may differ", "in our DFT code's spheres, which differ from VASP's, its magnetic atoms nearest the interface have 4.0 to 4.1 µB on Mn, against 4.2 µB on Mn at the bare face; inside the slab they have 4.0 µB on Mn", "MnPt's cells are counted as magnetic ones, and its slab's moments needn't cancel", "with spins started as in the bulk, the joined cell has 0.1 µB, and its parts 0.0"], "moments_of_the_structures_atoms_bohr_magnetons": [-0.04, -4.23, 4.04, -0.01, -0.0, -4.02, 4.01, 0.0, 0.01, -3.96, 4.05, 0.07, -0.04, -4.23, 4.04, -0.01, -0.0, -4.02, 4.02, -0.02, 0.04, -3.95, 4.09, 0.07, -0.04, -4.23, 4.04, -0.01, -0.0, -4.03, 4.02, -0.0, 0.02, -3.99, 4.02, 0.07, -0.04, -4.23, 4.04, -0.02, -0.0, -4.02, 4.02, -0.0, 0.01, -3.92, 4.07, 0.06, -0.04, -4.23, 4.04, -0.01, -0.0, -4.02, 4.02, 0.01, 0.03, -3.99, 4.11, 0.06, -0.04, -4.23, 4.04, -0.01, -0.0, -4.03, 4.02, -0.01, 0.02, -3.97, 4.13, 0.07, -0.0, 0.0, -0.0, -0.0, -0.0, -0.0, -0.0, -0.0, -0.0, -0.0, -0.01, 0.02, -0.0, 0.0, 0.0, -0.0, 0.0, -0.0, -0.0, 0.0, -0.01, 0.01, -0.01, 0.09, -0.0, -0.0, 0.0, -0.0, -0.0, -0.0, -0.0, -0.0, -0.0, 0.01, -0.03, 0.07, -0.0, 0.0, -0.0, 0.0, -0.0, -0.0, -0.0, -0.01, -0.0, -0.0, -0.01, 0.05, -0.0, 0.0, -0.0, 0.0, -0.0, 0.0, 0.0, -0.0, 0.0, -0.01, -0.01, 0.06, 0.0, 0.0, 0.0, -0.0, -0.0, 0.0, -0.0, -0.0, 0.0, -0.01, -0.0, 0.05], "structure": {"cell_A": [[0.0, 7.992, 0.0], [-10.946, 0.0, 0.0], [0.0, 0.0, 38.4]], "symbols": "Pt Mn Mn Pt Pt Mn Mn Pt Pt Mn Mn Pt Pt Mn Mn Pt Pt Mn Mn Pt Pt Mn Mn Pt Pt Mn Mn Pt Pt Mn Mn Pt Pt Mn Mn Pt Pt Mn Mn Pt Pt Mn Mn Pt Pt Mn Mn Pt Pt Mn Mn Pt Pt Mn Mn Pt Pt Mn Mn Pt Pt Mn Mn Pt Pt Mn Mn Pt Pt Mn Mn Pt Mg Pd Mg Pd Mg Pd Mg Pd Mg Pd Mg Pd Mg Pd Mg Pd Mg Pd Mg Pd Mg Pd Mg Pd Mg Pd Mg Pd Mg Pd Mg Pd Mg Pd Mg Pd Mg Pd Mg Pd Mg Pd Mg Pd Mg Pd Mg Pd Mg Pd Mg Pd Mg Pd Mg Pd Mg Pd Mg Pd Mg Pd Mg Pd Mg Pd Mg Pd Mg Pd Mg Pd", "substrate_atoms": 72, "positions_from_the_learned_potential_A": [[-5.47, 0.0, 7.59], [-7.3, 2.0, 7.59], [-7.3, 0.0, 9.59], [-5.47, 2.0, 9.59], [-5.47, 0.0, 11.58], [-7.3, 2.0, 11.58], [-7.3, 0.0, 13.58], [-5.47, 2.0, 13.58], [-5.47, 0.0, 15.58], [-7.3, 2.0, 15.58], [-7.3, 0.0, 17.58], [-5.47, 2.0, 17.58], [-5.47, 4.0, 7.59], [-7.3, 5.99, 7.59], [-7.3, 4.0, 9.59], [-5.47, 5.99, 9.59], [-5.47, 4.0, 11.58], [-7.3, 5.99, 11.58], [-7.3, 4.0, 13.58], [-5.47, 5.99, 13.58], [-5.47, 4.0, 15.58], [-7.3, 5.99, 15.58], [-7.3, 4.0, 17.58], [-5.47, 5.99, 17.58], [-1.82, 0.0, 7.59], [-3.65, 2.0, 7.59], [-3.65, 0.0, 9.59], [-1.82, 2.0, 9.59], [-1.82, 0.0, 11.58], [-3.65, 2.0, 11.58], [-3.65, 0.0, 13.58], [-1.82, 2.0, 13.58], [-1.82, 0.0, 15.58], [-3.65, 2.0, 15.58], [-3.65, 0.0, 17.58], [-1.82, 2.0, 17.58], [-1.82, 4.0, 7.59], [-3.65, 5.99, 7.59], [-3.65, 4.0, 9.59], [-1.82, 5.99, 9.59], [-1.82, 4.0, 11.58], [-3.65, 5.99, 11.58], [-3.65, 4.0, 13.58], [-1.82, 5.99, 13.58], [-1.82, 4.0, 15.58], [-3.65, 5.99, 15.58], [-3.65, 4.0, 17.58], [-1.82, 5.99, 17.58], [-9.12, 0.0, 7.59], [0.0, 2.0, 7.59], [0.0, 0.0, 9.59], [-9.12, 2.0, 9.59], [-9.12, 0.0, 11.58], [0.0, 2.0, 11.58], [0.0, 0.0, 13.58], [-9.12, 2.0, 13.58], [-9.12, 0.0, 15.58], [0.0, 2.0, 15.58], [0.0, 0.0, 17.58], [-9.12, 2.0, 17.58], [-9.12, 4.0, 7.59], [0.0, 5.99, 7.59], [0.0, 4.0, 9.59], [-9.12, 5.99, 9.59], [-9.12, 4.0, 11.58], [0.0, 5.99, 11.58], [0.0, 4.0, 13.58], [-9.12, 5.99, 13.58], [-9.12, 4.0, 15.58], [0.0, 5.99, 15.58], [0.0, 4.0, 17.58], [-9.12, 5.99, 17.58], [-0.29, 4.57, 30.81], [-3.03, 4.56, 30.6], [-2.12, 3.23, 28.55], [-1.21, 5.89, 28.58], [-0.29, 4.56, 26.4], [-3.03, 4.56, 26.4], [-2.14, 3.29, 24.27], [-1.21, 5.92, 24.24], [-0.3, 4.58, 22.1], [-3.05, 4.64, 22.06], [-1.99, 3.46, 19.89], [-1.13, 6.21, 20.06], [-5.77, 4.57, 30.81], [-8.51, 4.56, 30.6], [-7.59, 3.23, 28.55], [-6.68, 5.89, 28.58], [-5.77, 4.56, 26.4], [-8.5, 4.56, 26.4], [-7.58, 3.2, 24.25], [-6.67, 5.88, 24.2], [-5.78, 4.56, 21.99], [-8.48, 4.39, 22.06], [-7.55, 2.74, 19.91], [-6.93, 5.56, 19.76], [-2.12, 7.23, 30.81], [-4.86, 7.23, 30.6], [-3.94, 5.9, 28.55], [-3.03, 0.57, 28.58], [-2.12, 7.23, 26.4], [-4.86, 7.23, 26.4], [-3.95, 5.91, 24.24], [-3.03, 0.63, 24.26], [-2.16, 7.34, 22.12], [-4.83, 7.26, 22.07], [-3.87, 5.98, 19.79], [-3.02, 0.75, 19.87], [-7.59, 7.23, 30.81], [-10.33, 7.23, 30.6], [-9.42, 5.9, 28.55], [-8.5, 0.57, 28.58], [-7.59, 7.23, 26.4], [-10.33, 7.23, 26.4], [-9.39, 5.86, 24.22], [-8.49, 0.51, 24.24], [-7.6, 7.15, 21.97], [-10.35, 7.23, 22.14], [-9.55, 5.7, 20.04], [-8.73, 0.22, 19.69], [-3.94, 1.9, 30.81], [-6.68, 1.9, 30.6], [-5.77, 0.57, 28.55], [-4.86, 3.23, 28.58], [-3.94, 1.9, 26.4], [-6.68, 1.9, 26.4], [-5.75, 0.53, 24.26], [-4.86, 3.24, 24.23], [-3.95, 1.98, 22.03], [-6.63, 1.79, 22.13], [-5.7, 0.41, 19.86], [-4.78, 3.35, 19.83], [-9.42, 1.9, 30.81], [-1.21, 1.9, 30.6], [-0.29, 0.57, 28.55], [-10.33, 3.23, 28.58], [-9.42, 1.9, 26.4], [-1.21, 1.9, 26.4], [-0.29, 0.58, 24.26], [-10.31, 3.23, 24.25], [-9.38, 1.8, 22.1], [-1.22, 2.04, 22.17], [-0.4, 0.79, 20.08], [-10.23, 3.15, 19.91]], "relaxed_positions_A": [[-5.47, 0.0, 7.59], [-7.3, 2.0, 7.59], [-7.3, 0.0, 9.59], [-5.47, 2.0, 9.59], [-5.47, 0.0, 11.58], [-7.3, 2.0, 11.58], [-7.3, 0.01, 13.58], [-5.47, 2.01, 13.58], [-5.47, 0.02, 15.55], [-7.32, 2.01, 15.63], [-7.32, 0.01, 17.58], [-5.54, 1.97, 17.59], [-5.47, 4.0, 7.59], [-7.3, 5.99, 7.59], [-7.3, 4.0, 9.59], [-5.47, 5.99, 9.59], [-5.47, 4.0, 11.58], [-7.3, 5.99, 11.58], [-7.31, 4.0, 13.59], [-5.47, 6.0, 13.56], [-5.46, 4.0, 15.55], [-7.28, 6.01, 15.55], [-7.24, 4.08, 17.55], [-5.44, 6.07, 17.53], [-1.82, 0.0, 7.59], [-3.65, 2.0, 7.59], [-3.65, 0.0, 9.59], [-1.82, 2.0, 9.59], [-1.82, 0.0, 11.58], [-3.65, 2.0, 11.58], [-3.64, 0.0, 13.59], [-1.82, 1.99, 13.59], [-1.81, -0.02, 15.59], [-3.63, 1.99, 15.64], [-3.66, 0.03, 17.59], [-1.77, 1.96, 17.65], [-1.82, 4.0, 7.59], [-3.65, 5.99, 7.59], [-3.65, 4.0, 9.59], [-1.82, 5.99, 9.59], [-1.82, 4.0, 11.58], [-3.65, 5.99, 11.58], [-3.64, 3.99, 13.58], [-1.82, 5.99, 13.58], [-1.83, 3.97, 15.58], [-3.66, 5.99, 15.58], [-3.7, 3.92, 17.59], [-1.94, 5.93, 17.54], [-9.12, 0.0, 7.59], [0.0, 2.0, 7.59], [0.0, 0.0, 9.59], [-9.12, 2.0, 9.59], [-9.12, 0.0, 11.58], [0.0, 2.0, 11.58], [-0.01, -0.0, 13.59], [-9.13, 2.01, 13.59], [-9.14, 0.03, 15.55], [-0.0, 2.0, 15.66], [0.03, -0.15, 17.6], [-9.14, 2.03, 17.63], [-9.12, 4.0, 7.59], [0.0, 5.99, 7.59], [0.0, 4.0, 9.59], [-9.12, 5.99, 9.59], [-9.12, 4.0, 11.58], [0.0, 5.99, 11.58], [-0.0, 3.99, 13.6], [-9.13, 5.99, 13.58], [-9.13, 3.99, 15.59], [-0.01, 5.97, 15.61], [-0.01, 4.07, 17.69], [-9.04, 6.01, 17.48], [-0.27, 4.57, 30.86], [-3.01, 4.56, 30.64], [-2.09, 3.23, 28.59], [-1.18, 5.89, 28.63], [-0.27, 4.56, 26.45], [-3.0, 4.56, 26.45], [-2.11, 3.29, 24.29], [-1.19, 5.92, 24.28], [-0.28, 4.59, 22.12], [-3.04, 4.64, 22.08], [-2.01, 3.44, 19.87], [-1.11, 6.18, 20.03], [-5.74, 4.57, 30.86], [-8.48, 4.56, 30.64], [-7.56, 3.23, 28.59], [-6.65, 5.89, 28.63], [-5.74, 4.56, 26.45], [-8.48, 4.56, 26.45], [-7.56, 3.19, 24.27], [-6.65, 5.87, 24.25], [-5.76, 4.56, 22.04], [-8.45, 4.41, 22.09], [-7.55, 2.79, 19.88], [-6.81, 5.61, 19.82], [-2.09, 7.23, 30.86], [-4.83, 7.23, 30.64], [-3.92, 5.9, 28.59], [-3.0, 0.57, 28.63], [-2.09, 7.23, 26.45], [-4.83, 7.23, 26.45], [-3.93, 5.91, 24.27], [-3.01, 0.63, 24.29], [-2.13, 7.31, 22.13], [-4.83, 7.24, 22.08], [-3.87, 5.95, 19.78], [-2.99, 0.74, 19.97], [-7.56, 7.23, 30.86], [-10.3, 7.23, 30.64], [-9.39, 5.9, 28.59], [-8.48, 0.57, 28.63], [-7.56, 7.23, 26.45], [-10.3, 7.23, 26.45], [-9.38, 5.86, 24.25], [-8.46, 0.5, 24.27], [-7.58, 7.14, 22.01], [-10.33, 7.21, 22.13], [-9.47, 5.71, 19.99], [-8.73, 0.25, 19.77], [-3.92, 1.9, 30.86], [-6.65, 1.9, 30.64], [-5.74, 0.57, 28.59], [-4.83, 3.23, 28.63], [-3.92, 1.9, 26.45], [-6.65, 1.9, 26.45], [-5.73, 0.53, 24.27], [-4.85, 3.23, 24.27], [-3.93, 1.97, 22.07], [-6.62, 1.79, 22.12], [-5.69, 0.4, 19.82], [-4.81, 3.28, 19.9], [-9.39, 1.9, 30.86], [-1.18, 1.9, 30.64], [-0.27, 0.57, 28.59], [-10.3, 3.23, 28.63], [-9.39, 1.9, 26.45], [-1.18, 1.9, 26.45], [-0.27, 0.58, 24.28], [-10.29, 3.21, 24.27], [-9.36, 1.79, 22.12], [-1.2, 2.02, 22.19], [-0.38, 0.79, 20.05], [-10.2, 3.14, 20.01]], "largest_force_eV_per_A": 0.07}, "run_times": ["structure search with the learned potential PET-MAD and D3 (144 atoms): 148 s on 16 vCPUs (AMD EPYC).", "r²SCAN+rVV10 relaxation of a slab in our DFT code, 3 runs (72 to 144 atoms): 65 to 1,377 s each on 16 vCPUs (Intel Xeon).", "r²SCAN+rVV10 single point of a slab in our DFT code (144 atoms): 360 s on 60 vCPUs (AMD EPYC).", "r²SCAN+rVV10 single point of a slab in our DFT code, 2 runs (72 atoms): 112 to 529 s each on 16 vCPUs (AMD EPYC, Intel Xeon)."]}